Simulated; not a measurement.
{"series": "Wet etching by water, with 1 further water molecule: SiF₃ bound to another Si through O", "what_changes": "the group that leaves", "about": "These values are gathered from the members' own records, and the series may have further members that aren't given here. A pair of members is compared in the methods that have both. The methods disagree on it if two put it in opposite orders, each by more than any stated margin, and it's otherwise too close to tell if one is within that margin. Signs are counted likewise. A percentage is null where the mean size is within the margin. Agreement between methods doesn't show that they're right.", "quantities": [{"quantity": "the free-energy barrier at 25 °C, in kJ/mol, as the largest rise from the separate reactants, their complex or an intermediate", "methods_and_checks": ["Each cluster is a free molecule, whose name gives the bond that breaks after a dash, or as atoms 1 and 2 of its SMILES, and one step's rate isn't a film's etch rate. The functionals' values are def2-TZVPD single points by PySCF 2.15.1, in SMD water unless another continuum is named, on B3LYP-D4's structures, which a learned potential proposed, and with B3LYP-D4's vibrations. Any CCSD(T) is Psi4 1.11's DLPNO, with MP2's correction to the basis limit and ωB97M-V's solvation. The separate reactants are the cluster alone, and the etchant with its waters, each at 1 mol/L but for water, which is pure. Every method's barrier is along the path whose top is the lowest found by ωB97M-V, though it may start from a minimum beside that path, and every method's highest free energy is on that same path, which needn't be the lowest by the other methods. These calculations missed their check against measurements. ωB97M-V's barriers are 13 kJ/mol (17%) off on average for molecules in water, and order 49 of 53 clearly different pairs rightly, but its differences are about as far off as the measured ones are large. Against films' etch rates it's 27 kJ/mol (30%) off for Si, Ge and their compounds, and 44 (54%) too low for metals' oxides. It orders only 24 of 35 clear pairs of films rightly, and wrongly makes nitride faster than silica in dilute HF, and Ge slower than Si in H₂O₂."], "members": [{"member": "SiF₃–OSiH₃", "note": "Associative.", "ωB97M-V": 53.3, "PBE0-D3(BJ)": 52.2, "r²SCAN-D4": 43.6, "LC-ωPBE-D3(BJ)": 52.3, "CCSD(T)": 66.1, "ωB97M-V in C-PCM": 62.1}, {"member": "SiF₃–OSi(OH)₃", "note": "Associative. Its record lists a doubt.", "ωB97M-V": 49.4, "PBE0-D3(BJ)": 49.9, "r²SCAN-D4": 41.3, "LC-ωPBE-D3(BJ)": 48.9, "CCSD(T)": 62.9, "ωB97M-V in C-PCM": 58.7}], "agreement": {"margin": 4.0, "all methods": {"on_each_member's_sign": {"agree": 2, "disagree": 0}, "on_each_pair's_order": {"agree": 0, "disagree": 0, "too_close_to_tell": 1}}, "PBE0-D3(BJ) against ωB97M-V": {"on_each_member's_sign": {"agree": 2, "disagree": 0}, "on_each_pair's_order": {"agree": 0, "disagree": 0, "too_close_to_tell": 1}, "mean_difference": -0.3, "mean_absolute_difference_as_percent_of_the_mean_size": 1.6, "mean_absolute_difference_in_changes_between_members_as_percent_of_their_mean_size": null}, "r²SCAN-D4 against ωB97M-V": {"on_each_member's_sign": {"agree": 2, "disagree": 0}, "on_each_pair's_order": {"agree": 0, "disagree": 0, "too_close_to_tell": 1}, "mean_difference": -8.9, "mean_absolute_difference_as_percent_of_the_mean_size": 17.3, "mean_absolute_difference_in_changes_between_members_as_percent_of_their_mean_size": null}, "LC-ωPBE-D3(BJ) against ωB97M-V": {"on_each_member's_sign": {"agree": 2, "disagree": 0}, "on_each_pair's_order": {"agree": 0, "disagree": 0, "too_close_to_tell": 1}, "mean_difference": -0.75, "mean_absolute_difference_as_percent_of_the_mean_size": 1.5, "mean_absolute_difference_in_changes_between_members_as_percent_of_their_mean_size": null}, "CCSD(T) against ωB97M-V": {"on_each_member's_sign": {"agree": 2, "disagree": 0}, "on_each_pair's_order": {"agree": 0, "disagree": 0, "too_close_to_tell": 1}, "mean_difference": 13.1, "mean_absolute_difference_as_percent_of_the_mean_size": 25.6, "mean_absolute_difference_in_changes_between_members_as_percent_of_their_mean_size": null}, "ωB97M-V in C-PCM against ωB97M-V": {"on_each_member's_sign": {"agree": 2, "disagree": 0}, "on_each_pair's_order": {"agree": 0, "disagree": 0, "too_close_to_tell": 1}, "mean_difference": 9.05, "mean_absolute_difference_as_percent_of_the_mean_size": 17.6, "mean_absolute_difference_in_changes_between_members_as_percent_of_their_mean_size": null}}}, {"quantity": "the path's highest free energy above the separate reactants at 25 °C, in kJ/mol", "methods_and_checks": ["Each cluster is a free molecule, whose name gives the bond that breaks after a dash, or as atoms 1 and 2 of its SMILES, and one step's rate isn't a film's etch rate. The functionals' values are def2-TZVPD single points by PySCF 2.15.1, in SMD water unless another continuum is named, on B3LYP-D4's structures, which a learned potential proposed, and with B3LYP-D4's vibrations. Any CCSD(T) is Psi4 1.11's DLPNO, with MP2's correction to the basis limit and ωB97M-V's solvation. The separate reactants are the cluster alone, and the etchant with its waters, each at 1 mol/L but for water, which is pure. Every method's barrier is along the path whose top is the lowest found by ωB97M-V, though it may start from a minimum beside that path, and every method's highest free energy is on that same path, which needn't be the lowest by the other methods. These calculations missed their check against measurements. ωB97M-V's barriers are 13 kJ/mol (17%) off on average for molecules in water, and order 49 of 53 clearly different pairs rightly, but its differences are about as far off as the measured ones are large. Against films' etch rates it's 27 kJ/mol (30%) off for Si, Ge and their compounds, and 44 (54%) too low for metals' oxides. It orders only 24 of 35 clear pairs of films rightly, and wrongly makes nitride faster than silica in dilute HF, and Ge slower than Si in H₂O₂."], "members": [{"member": "SiF₃–OSiH₃", "ωB97M-V": 53.3, "PBE0-D3(BJ)": 52.2, "r²SCAN-D4": 43.6, "LC-ωPBE-D3(BJ)": 52.3, "CCSD(T)": 66.1, "ωB97M-V in C-PCM": 62.1}, {"member": "SiF₃–OSi(OH)₃", "ωB97M-V": 49.4, "PBE0-D3(BJ)": 49.9, "r²SCAN-D4": 41.3, "LC-ωPBE-D3(BJ)": 48.9, "CCSD(T)": 62.9, "ωB97M-V in C-PCM": 58.7}], "agreement": {"margin": 4.0, "all methods": {"on_each_member's_sign": {"agree": 2, "disagree": 0}, "on_each_pair's_order": {"agree": 0, "disagree": 0, "too_close_to_tell": 1}}, "PBE0-D3(BJ) against ωB97M-V": {"on_each_member's_sign": {"agree": 2, "disagree": 0}, "on_each_pair's_order": {"agree": 0, "disagree": 0, "too_close_to_tell": 1}, "mean_difference": -0.3, "mean_absolute_difference_as_percent_of_the_mean_size": 1.6, "mean_absolute_difference_in_changes_between_members_as_percent_of_their_mean_size": null}, "r²SCAN-D4 against ωB97M-V": {"on_each_member's_sign": {"agree": 2, "disagree": 0}, "on_each_pair's_order": {"agree": 0, "disagree": 0, "too_close_to_tell": 1}, "mean_difference": -8.9, "mean_absolute_difference_as_percent_of_the_mean_size": 17.3, "mean_absolute_difference_in_changes_between_members_as_percent_of_their_mean_size": null}, "LC-ωPBE-D3(BJ) against ωB97M-V": {"on_each_member's_sign": {"agree": 2, "disagree": 0}, "on_each_pair's_order": {"agree": 0, "disagree": 0, "too_close_to_tell": 1}, "mean_difference": -0.75, "mean_absolute_difference_as_percent_of_the_mean_size": 1.5, "mean_absolute_difference_in_changes_between_members_as_percent_of_their_mean_size": null}, "CCSD(T) against ωB97M-V": {"on_each_member's_sign": {"agree": 2, "disagree": 0}, "on_each_pair's_order": {"agree": 0, "disagree": 0, "too_close_to_tell": 1}, "mean_difference": 13.1, "mean_absolute_difference_as_percent_of_the_mean_size": 25.6, "mean_absolute_difference_in_changes_between_members_as_percent_of_their_mean_size": null}, "ωB97M-V in C-PCM against ωB97M-V": {"on_each_member's_sign": {"agree": 2, "disagree": 0}, "on_each_pair's_order": {"agree": 0, "disagree": 0, "too_close_to_tell": 1}, "mean_difference": 9.05, "mean_absolute_difference_as_percent_of_the_mean_size": 17.6, "mean_absolute_difference_in_changes_between_members_as_percent_of_their_mean_size": null}}}, {"quantity": "the free energy of the whole reaction with the neutral reagent, between separate molecules with no explicit water at 25 °C, in kJ/mol", "methods_and_checks": ["Each cluster is a free molecule, whose name gives the bond that breaks after a dash, or as atoms 1 and 2 of its SMILES, and one step's rate isn't a film's etch rate. The functionals' values are def2-TZVPD single points by PySCF 2.15.1, in SMD water unless another continuum is named, on B3LYP-D4's structures, which a learned potential proposed, and with B3LYP-D4's vibrations. Any CCSD(T) is Psi4 1.11's DLPNO, with MP2's correction to the basis limit and ωB97M-V's solvation. The separate reactants are the cluster alone, and the etchant with its waters, each at 1 mol/L but for water, which is pure.", "Against eight measured equilibria, ωB97M-V's net reactions are 28 kJ/mol (109%) too favourable for the four in which HF replaces a borate's OH, and 6 (47%) off on average for the rest."], "members": [{"member": "SiF₃–OSiH₃", "ωB97M-V": 1.5, "PBE0-D3(BJ)": 1.7, "r²SCAN-D4": 0.1, "LC-ωPBE-D3(BJ)": 3.7, "CCSD(T)": 4.0, "ωB97M-V in C-PCM": 2.2}, {"member": "SiF₃–OSi(OH)₃", "ωB97M-V": -0.7, "PBE0-D3(BJ)": -0.2, "r²SCAN-D4": -0.9, "LC-ωPBE-D3(BJ)": 1.0, "CCSD(T)": 1.4, "ωB97M-V in C-PCM": 0.6}], "agreement": {"margin": 4.0, "all methods": {"on_each_member's_sign": {"agree": 0, "disagree": 0, "too_close_to_tell": 2}, "on_each_pair's_order": {"agree": 0, "disagree": 0, "too_close_to_tell": 1}}, "PBE0-D3(BJ) against ωB97M-V": {"on_each_member's_sign": {"agree": 0, "disagree": 0, "too_close_to_tell": 2}, "on_each_pair's_order": {"agree": 0, "disagree": 0, "too_close_to_tell": 1}, "mean_difference": 0.35, "mean_absolute_difference_as_percent_of_the_mean_size": null, "mean_absolute_difference_in_changes_between_members_as_percent_of_their_mean_size": null}, "r²SCAN-D4 against ωB97M-V": {"on_each_member's_sign": {"agree": 0, "disagree": 0, "too_close_to_tell": 2}, "on_each_pair's_order": {"agree": 0, "disagree": 0, "too_close_to_tell": 1}, "mean_difference": -0.8, "mean_absolute_difference_as_percent_of_the_mean_size": null, "mean_absolute_difference_in_changes_between_members_as_percent_of_their_mean_size": null}, "LC-ωPBE-D3(BJ) against ωB97M-V": {"on_each_member's_sign": {"agree": 0, "disagree": 0, "too_close_to_tell": 2}, "on_each_pair's_order": {"agree": 0, "disagree": 0, "too_close_to_tell": 1}, "mean_difference": 1.95, "mean_absolute_difference_as_percent_of_the_mean_size": null, "mean_absolute_difference_in_changes_between_members_as_percent_of_their_mean_size": null}, "CCSD(T) against ωB97M-V": {"on_each_member's_sign": {"agree": 0, "disagree": 0, "too_close_to_tell": 2}, "on_each_pair's_order": {"agree": 0, "disagree": 0, "too_close_to_tell": 1}, "mean_difference": 2.3, "mean_absolute_difference_as_percent_of_the_mean_size": null, "mean_absolute_difference_in_changes_between_members_as_percent_of_their_mean_size": null}, "ωB97M-V in C-PCM against ωB97M-V": {"on_each_member's_sign": {"agree": 0, "disagree": 0, "too_close_to_tell": 2}, "on_each_pair's_order": {"agree": 0, "disagree": 0, "too_close_to_tell": 1}, "mean_difference": 1.0, "mean_absolute_difference_as_percent_of_the_mean_size": null, "mean_absolute_difference_in_changes_between_members_as_percent_of_their_mean_size": null}}}]}